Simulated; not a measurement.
{"formula": "AgCuAl2Te4", "space_group": "I-42m", "property": "infrared spectrum", "method": {"name": "r²SCAN+rVV10, from the harmonic vibrations at Γ and the Born charges, with the response to a field in r²SCAN", "program": "dft", "known_error": "In our tests of r²SCAN on 200 measured infrared and Raman lines of 41 crystals, half of the frequencies were within 1.6% and nine in ten within 7%, soft ones worst, but no intensity was compared with a measurement."}, "notes": ["By symmetry, the optical modes are 2A1 + 2B1, seen in Raman spectra alone; 4B2 + 6E, seen in both Raman and infrared spectra; and A2, seen in neither.", "Only a few kinds of bond are examined in naming a mode's motion, so it may also stretch others.", "The lines are at their harmonic, transverse frequencies. Stability away from Γ wasn't calculated. Intensities are areas, averaged over directions and for a mole of the formula as it's written. A relative one has the largest as 100, and is null where symmetry forbids the line. Brackets give the direction of the field that is absorbed. Only the main shares of the kinetic energy are given.", "The values leave out spin–orbit coupling.", "The remaining notes are on the crystal's structure and ground state.", "r²SCAN+rVV10 puts Cu's and Ag's filled d levels too high, so such a compound's gap is typically 0.6 to 1.1 eV too narrow, and can close.", "With spin–orbit coupling a gap in r²SCAN+rVV10 is usually too narrow, so it needn't be nearer the real one than the gap without."], "structure": {"cell": {"a": 6.072, "c": 12.382}, "sites": [["Ag", "2a", 0, 0, 0], ["Cu", "2b", 0, 0, 0.5], ["Al", "4d", 0, 0.5, 0.25], ["Te", "8i", 0.2368, 0.2368, 0.3747]], "relaxed_in": "r²SCAN+rVV10", "starting_structure": "a calculated one from the Alexandria database"}, "values": {"infrared_active_lines": 10, "strongest_line_cm-1": 276, "its_intensity_km_per_mol": 1197, "total_intensity_km_per_mol": 1639, "highest_polar_longitudinal_frequency_cm-1": 356, "lines": [{"frequency_cm-1": 47, "symmetry": "E (⊥ c)", "relative_intensity": 0, "raman_active": true, "kinetic_energy": "Te 59%, Ag 30%"}, {"frequency_cm-1": 52, "symmetry": "B2 (∥ c)", "relative_intensity": 0, "raman_active": true, "kinetic_energy": "Ag 45%, Te 36%, Cu 20%"}, {"frequency_cm-1": 76, "symmetry": "E (⊥ c)", "relative_intensity": 0, "raman_active": true, "kinetic_energy": "Te 57%, Cu 28%"}, {"frequency_cm-1": 86, "symmetry": "B1", "relative_intensity": null, "raman_active": true, "kinetic_energy": "Te 82%, Al 18%"}, {"frequency_cm-1": 133, "symmetry": "A1", "relative_intensity": null, "raman_active": true, "kinetic_energy": "Te 100%"}, {"frequency_cm-1": 133, "symmetry": "B2 (∥ c)", "relative_intensity": 3, "raman_active": true, "kinetic_energy": "Ag 37%, Te 35%, Cu 28%"}, {"frequency_cm-1": 136, "symmetry": "A2", "relative_intensity": null, "raman_active": false, "kinetic_energy": "Te 100%"}, {"frequency_cm-1": 139, "symmetry": "E (⊥ c)", "relative_intensity": 1, "raman_active": true, "kinetic_energy": "Te 51%, Ag 43%"}, {"frequency_cm-1": 146, "symmetry": "A1", "relative_intensity": null, "raman_active": true, "kinetic_energy": "Te 100%"}, {"frequency_cm-1": 164, "symmetry": "E (⊥ c)", "relative_intensity": 3, "raman_active": true, "kinetic_energy": "Cu 57%, Te 40%", "motion": "stretches Cu–Te"}, {"frequency_cm-1": 180, "symmetry": "B2 (∥ c)", "relative_intensity": 0, "raman_active": true, "kinetic_energy": "Te 51%, Cu 44%", "motion": "stretches Cu–Te"}, {"frequency_cm-1": 274, "symmetry": "B1", "relative_intensity": null, "raman_active": true, "kinetic_energy": "Al 82%, Te 18%", "motion": "stretches Al–Te"}, {"frequency_cm-1": 276, "symmetry": "E (⊥ c)", "relative_intensity": 100, "raman_active": true, "kinetic_energy": "Al 82%, Te 18%", "motion": "stretches Al–Te"}, {"frequency_cm-1": 301, "symmetry": "E (⊥ c)", "relative_intensity": 0, "raman_active": true, "kinetic_energy": "Al 94%", "motion": "stretches Al–Te"}, {"frequency_cm-1": 343, "symmetry": "B2 (∥ c)", "relative_intensity": 29, "raman_active": true, "kinetic_energy": "Al 91%", "motion": "stretches Al–Te"}]}, "ground_state": {"method": "r²SCAN+rVV10", "program": "dft", "energy_above_hull_meV_per_atom": 22, "magnetic_order": "none"}, "notes_on_the_results": {"notes": ["The Born charges, as means over directions and each element's atoms, are 0.93 for Ag, 0.79 for Cu, 2.44 for Al and −1.65 for Te. A line's dipole needn't follow from the mean Born charges, since their principal values run from −2.41 to −1.06 for Te."]}, "run_times": {"this_property": ["r²SCAN+rVV10 finite-difference Γ-point phonons with their ground state (8 atoms, 5×5×5 k-mesh): 49 s on 16 vCPUs (AMD EPYC).", "r²SCAN DFPT permittivity and Born charges with their ground state (8 atoms, 5×5×5 k-mesh, 9×9×9 k-mesh for the density and further k-points of its own for the field's response): 2.3 min on 16 vCPUs (AMD EPYC).", "Together these used 50 vCPU-minutes."]}}